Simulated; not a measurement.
{"formula": "Sr6Ca2Co5Fe3O24", "space_group": "P1", "property": "orbital make-up of the electronic states", "method": {"name": "r²SCAN+U (U = 2.3 eV on Co and 2.5 eV on Fe), with Löwdin's projections of the states", "program": "our DFT code", "known_error": "In our tests on eleven compounds of Cr to Ni, VASP's U, which acts on other orbitals than our DFT code's, gave the d states 1 to 9 points more of the valence edge, in one made the lowest empty state another band's, and moved the d states' centre up by up to 0.4 eV and the anion's p down by up to 0.6 in the five where those were compared, while another choice of orbitals often changes a share by 10 to 60% of itself."}, "notes": ["Our DFT code projects the states on free atoms' orbitals, made orthogonal by Löwdin's method, and our own script averages over energy, so counts and shares are approximate.", "A shell's centre is the mean energy of the middle 80% of its filled states, over all its element's atoms, and its marks are the means around their 10% and 90% points. Its count includes its share of the bonds, so a formally empty shell has one too.", "What a shell has below the lowest energy that is counted, as in the 2s bands of N, O and F, is left out, so its count can be short.", "Energies are from the Fermi level, and states are counted down to −12 eV. A shell may have gaps between its marks, so its centre is a mean and needn't be a level. Weight in a distant band can pull a mark far out, and the centre too.", "The U lowers the filled states of the shell that it acts on and raises the empty ones, so these figures depend on its size.", "Densities of states are of both spins, and are converged to about 5%, except beside narrow peaks and in dips. Those at the Fermi level are averaged over about 0.1 eV, so beside a steep edge they take in its tail.", "The rest of the states lies in shells that aren't named, such as most elements' outer s, or in no orbital, as between the atoms. Most metals' empty p shells aren't projected on, so their neighbours' counts and shares take in part of that weight.", "The empty d shells of Sr and Ca are projected on for the shares, and not for the counts.", "The d shells of Sr and Ca are wide enough to take in part of the neighbours' states, so their weight at the Fermi level can be too high.", "The remaining notes are on the crystal's structure and ground state.", "r²SCAN+U can choose the wrong magnetic order, or give one to a crystal that really has none."], "caution": "The crystal's structure or ground state is in some doubt; see the notes after the results.", "values": {"filled_shells": {"Co 3d": {"electrons_per_atom": 6.8, "centre_eV": -5.06, "lower_mark_eV": -7.2, "upper_mark_eV": -1.7}, "Fe 3d": {"electrons_per_atom": 5.6, "centre_eV": -5.91, "lower_mark_eV": -7.3, "upper_mark_eV": -2.2}, "O 2p": {"electrons_per_atom": 5.1, "centre_eV": -2.63, "lower_mark_eV": -5.7, "upper_mark_eV": -0.8}}, "states_at_the_fermi_level_per_eV_per_atom": 0.11, "mean_states_per_eV_per_atom_in_ranges_from_the_fermi_level": {"−1.5 to 0 eV": 0.7, "−0.3 to 0 eV": 0.14, "0 to 0.3 eV": 0.1, "0 to 1.5 eV": 0.27}, "shares_at_the_fermi_level_percent": {"O 2p": 73, "Co 3d": 14, "Fe 3d": 7, "the rest": 5}, "states_at_the_fermi_level_per_eV_per_atom_of_its_element": {"Sr 4d": 0.003, "Ca 3d": 0.004, "Co 3d": 0.12, "Fe 3d": 0.1, "O 2p": 0.13}}, "structure": {"cell": {"a": 7.647, "b": 7.648, "c": 7.691, "alpha": 89.98, "beta": 89.94, "gamma": 89.78}, "sites": [["Sr", "1a", 0, 0, 0], ["Sr", "1a", 0.0001, 0.5036, 0.5019], ["Sr", "1a", 0.0072, 0.9963, 0.5029], ["Sr", "1a", 0.495, 0.5101, 0.9995], ["Sr", "1a", 0.5047, 0, 0.5037], ["Sr", "1a", 0.9919, 0.5074, 0.998], ["Ca", "1a", 0.4992, 0.5052, 0.4996], ["Ca", "1a", 0.5, 0.0011, 0.002], ["Co", "1a", 0.2505, 0.253, 0.25], ["Co", "1a", 0.2522, 0.2537, 0.751], ["Co", "1a", 0.2526, 0.7535, 0.7516], ["Co", "1a", 0.7469, 0.7533, 0.7508], ["Co", "1a", 0.7476, 0.2519, 0.751], ["Fe", "1a", 0.2522, 0.7531, 0.2509], ["Fe", "1a", 0.7465, 0.2527, 0.2512], ["Fe", "1a", 0.7479, 0.7534, 0.2511], ["O", "1a", 0.0011, 0.7376, 0.7299], ["O", "1a", 0.0157, 0.2645, 0.2518], ["O", "1a", 0.229, 0.7344, 0.0084], ["O", "1a", 0.2394, 0.9898, 0.7642], ["O", "1a", 0.2398, 0.9974, 0.2336], ["O", "1a", 0.2487, 0.2649, 0.9814], ["O", "1a", 0.2534, 0.243, 0.5201], ["O", "1a", 0.2721, 0.5084, 0.2725], ["O", "1a", 0.2739, 0.5175, 0.7329], ["O", "1a", 0.2746, 0.766, 0.4937], ["O", "1a", 0.4842, 0.2386, 0.2464], ["O", "1a", 0.5, 0.7775, 0.7865], ["O", "1a", 0.5015, 0.7736, 0.2238], ["O", "1a", 0.5149, 0.2388, 0.7561], ["O", "1a", 0.7189, 0.7312, 0.4928], ["O", "1a", 0.7331, 0.5201, 0.7627], ["O", "1a", 0.7363, 0.5018, 0.2342], ["O", "1a", 0.7391, 0.2745, 0.4926], ["O", "1a", 0.7462, 0.2323, 0.0101], ["O", "1a", 0.7613, 0.0044, 0.2716], ["O", "1a", 0.7631, 0.9858, 0.7343], ["O", "1a", 0.7673, 0.7691, 0.0091], ["O", "1a", 0.9822, 0.2631, 0.7495], ["O", "1a", 0.9979, 0.7414, 0.2705]], "relaxed_in": "r²SCAN+U (U = 2.3 eV on Co and 2.5 eV on Fe)", "starting_structure": "a calculated one from the Materials Project"}, "ground_state": {"method": "r²SCAN+U", "program": "our DFT code", "energy_above_hull_meV_per_atom": 59, "magnetic_order": "ferromagnetic"}, "notes_on_the_results": {"notes": ["Within 1.5 eV of the Fermi level the density of states, per eV and atom and averaged over about 0.1 eV, is highest (1.12) at −1.35 eV. It stays above half of that from −2.83 to −0.53 eV, which reaches beyond those 1.5 eV. Within 1.5 eV of the Fermi level it is lowest (0.10) at +0.10 eV.", "The remaining notes are on the crystal's structure and ground state.", "The crystal's relaxation began in space group P2 with 40 atoms in the primitive cell, and didn't keep that symmetry.", "The electrons with a U may settle in several states, and this is the lowest that a search found in this cell.", "The crystal comes out as a metal with its U, which suits insulators: a U favours moments, and an order of charges or orbitals that would open a gap can be missed."]}, "run_times": {"this_property": ["Our DFT code, r²SCAN+U single point with density of states, 2 runs (40 atoms, 5×5×5 k-mesh, 9×9×9 k-mesh for the density of states, spin-polarised): 50 to 56 min each on 16 vCPUs (Intel Xeon).", "Of these, the runs added for the analysis of the shells (methods run: r²SCAN+U) used 15 vCPU-hours.", "Of these, the runs added for the analysis of the Fermi level (methods run: r²SCAN+U) used 13 vCPU-hours.", "A calculation may also rest on runs that weren't added for it."]}}